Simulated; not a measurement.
{"formula": "C13H18ClNO2", "space_group": "P-1", "property": "spin–orbit splittings at the band edges", "method": {"name": "r²SCAN with spin–orbit coupling", "program": "dft", "known_error": "In our tests on 11 semiconductors with no atom heavier than tellurium, r²SCAN's split-off energies were typically 5% under the measured ones (in Carrier and Wei, arXiv:cond-mat/0403409), while its gaps are usually too narrow, and its spin splittings have had only one test against measurement (Sakano et al., arXiv:1205.3005)."}, "notes": ["The bands, and so the gap, were made self-consistent with spin–orbit coupling, with no atom moved.", "The crystal has an inversion, which with time reversal keeps every level twofold, so no band's spins are split.", "Coordinates of k are in the reciprocal axes of the conventional cell.", "The remaining notes are on the crystal's structure and ground state.", "In a crystal of molecules, the gap in r²SCAN+rVV10 was typically 35 to 45% narrower than by G₀W₀ in our tests."], "values": {"r²SCAN_gap_without_the_coupling_eV": 3.09, "r²SCAN_gap_with_the_coupling_eV": 3.09, "valence_top_at": "zone-boundary point k = (0.5, 0, −0.5)", "conduction_bottom_at": "near k = (0, 0.13, 0.5)", "valence_spin_splitting_meV": 0, "valence_spin_splitting_coefficient_α_eV_Å": 0, "conduction_spin_splitting_meV": 0, "conduction_spin_splitting_coefficient_α_eV_Å": 0}, "structure": {"cell": {"a": 5.464, "b": 7.309, "c": 16, "alpha": 84.07, "beta": 89.76, "gamma": 71.96}, "sites": [["C", "2i", 0.0334, 0.1831, 0.3382], ["C", "2i", 0.0735, 0.7096, 0.747], ["C", "2i", 0.0754, 0.642, 0.373], ["C", "2i", 0.1242, 0.2501, 0.1849], ["C", "2i", 0.1291, 0.1653, 0.7837], ["C", "2i", 0.132, 0.7233, 0.2242], ["C", "2i", 0.167, 0.7751, 0.5942], ["C", "2i", 0.1811, 0.2453, 0.6367], ["C", "2i", 0.2292, 0.6279, 0.3034], ["C", "2i", 0.2522, 0.7853, 0.0749], ["C", "2i", 0.2842, 0.1493, 0.7144], ["C", "2i", 0.3083, 0.7079, 0.1549], ["C", "2i", 0.4543, 0.7636, 0.0106], ["H", "2i", 0.0894, 0.5171, 0.9018], ["H", "2i", 0.0556, 0.8645, 0.0537], ["H", "2i", 0.0909, 0.8557, 0.5337], ["H", "2i", 0.1023, 0.0273, 0.3332], ["H", "2i", 0.1359, 0.7269, 0.9136], ["H", "2i", 0.1405, 0.3151, 0.0531], ["H", "2i", 0.1428, 0.5535, 0.7421], ["H", "2i", 0.1534, 0.5678, 0.4338], ["H", "2i", 0.201, 0.2236, 0.3567], ["H", "2i", 0.2121, 0.0889, 0.8438], ["H", "2i", 0.2072, 0.0949, 0.1809], ["H", "2i", 0.2396, 0.7521, 0.7657], ["H", "2i", 0.2326, 0.6213, 0.5852], ["H", "2i", 0.2824, 0.3069, 0.1963], ["H", "2i", 0.3355, 0.8156, 0.6114], ["H", "2i", 0.4305, 0.5418, 0.3104], ["H", "2i", 0.4849, 0.0624, 0.72], ["H", "2i", 0.5086, 0.6279, 0.171], ["O", "2i", 0.3111, 0.2966, 0.9654], ["O", "2i", 0.3798, 0.807, 0.9343], ["N", "2i", 0.0051, 0.3365, 0.1014], ["Cl", "2i", 0.3778, 0.2215, 0.5503]], "relaxed_in": "r²SCAN+rVV10", "starting_structure": "a measured one from the Crystallography Open Database"}, "ground_state": {"method": "r²SCAN+rVV10", "program": "dft", "energy_above_hull_meV_per_atom": 156, "magnetic_order": "none"}, "notes_on_the_results": {"notes": ["Without the coupling, neither edge is a threefold level that lies clear of the other bands, so no split-off energy is given."]}, "run_times": {"this_property": ["r²SCAN single point, 2 runs (70 atoms): 8 s (18 k-points) and 46 s (80 k-points) on 16 vCPUs.", "r²SCAN single point with band energies, 2 runs (70 atoms, 18 k-points): 18 s (bands at 67 k-points) and 23 s (bands at 58 k-points) on 16 vCPUs.", "r²SCAN+SOC single point with band energies (70 atoms, 18 k-points, with a search for the band edges over many further k-points): 29 s on 16 vCPUs (AMD EPYC).", "Together these used 33 vCPU-minutes."]}}